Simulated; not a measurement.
{"formula": "Zr3IrCu2", "space_group": "Cmmm", "property": "electric field gradients and quadrupole couplings", "method": {"name": "r²SCAN", "program": "dft", "known_error": "These runs use's own PAW data, which differ from the ground state's."}, "notes": ["The gradients are for atoms at rest. Vzz is the tensor's principal value of largest size. A coupling is the size of eQVzz/h, for the isotope's tabulated quadrupole moment Q (Stone, IAEA, INDC(NDS)-0833, 2021). A site's number counts its element's sites in the structure's order.", "Spin–orbit coupling is left out, which can move the gradients at and beside Ir. In our tests it moved some heavy elements' by next to nothing, and Bi's in Bi₂Se₃ by over half."], "caution": "Some of these results are doubtful; see the notes after them.", "structure": {"cell": {"a": 4.583, "b": 13.818, "c": 3.317}, "sites": [["Zr", "2a", 0, 0, 0], ["Zr", "4i", 0, 0.3363, 0], ["Ir", "2c", 0.5, 0, 0.5], ["Cu", "4j", 0, 0.1765, 0.5]], "relaxed_in": "r²SCAN", "starting_structure": "a calculated one from the Alexandria database"}, "values": {"sites": {"Zr1": {"Vzz_1e21_V_per_m2": 6.65, "asymmetry": 0.56, "isotope": "91Zr", "quadrupole_coupling_size_MHz": 28.3, "highest_NQR_line_MHz": 8.05}, "Zr2": {"Vzz_1e21_V_per_m2": 3.28, "asymmetry": 0.53, "isotope": "91Zr", "quadrupole_coupling_size_MHz": 14.0, "highest_NQR_line_MHz": 3.99}, "Ir": {"Vzz_1e21_V_per_m2": 11.5, "asymmetry": 0.53, "Vzz_axis": "along c", "isotope": "191Ir", "quadrupole_coupling_size_MHz": 228, "highest_NQR_line_MHz": 119}, "Cu": {"Vzz_1e21_V_per_m2": -0.29, "asymmetry": 0.81, "isotope": "63Cu", "quadrupole_coupling_size_MHz": 1.54, "highest_NQR_line_MHz": 0.85}}}, "ground_state": {"method": "r²SCAN", "program": "dft", "energy_above_hull_meV_per_atom": 67, "magnetic_order": "none"}, "notes_on_the_results": {"notes": ["By Löwdin's projections in the DFT code, Ir's d orbitals hold 8.00 electrons, and dxy + dx²−y² − (dxz + dyz)/2 − dz² is −0.03, with z along the axis of Vzz. These counts move charge from anions to cations, so they compare only between sites with like neighbours, and to about 0.03 electron. A positive imbalance makes Vzz more positive, but uneven p orbitals, which aren't counted, often outweigh it.", "The gradient at Ir is less sure than the known error says.", "At Zr1, Zr2 and Cu, a coarser mesh of k-points may change the gradient by up to a quarter, or by 0.04 × 10²¹ V/m² where it is small.", "Where the asymmetry is near 1, Vzz's sign and axis say little."]}, "run_times": {"this_property": ["r²SCAN single point with electric field gradients (6 atoms, 3,900 k-points): 1.8 min on 4 vCPUs (Intel Xeon).", "r²SCAN single point with electric field gradients on a coarser k-mesh as a check (6 atoms, 1,800 k-points): 63 s on 4 vCPUs (Intel Xeon).", "r²SCAN single point (6 atoms, 864 k-points): 25 s on 4 vCPUs (AMD EPYC).", "Together these used 13 vCPU-minutes."]}}